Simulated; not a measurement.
{"formula": "LaPd2In3", "space_group": "P6/mmm", "property": "relaxed structure and formation energy", "method": {"name": "r²SCAN", "program": "dft", "known_error": "On alloys and other crystals with few anions or none in our tests, it missed measured formation enthalpies by 0.05 eV per atom and volumes by 1.5% on average. Its competing phases and elements may have used any of our builds. Put on one zero, their energies agreed within 0.13 meV per atom in nine of ten, but about one magnetic run in fifty ended in another state."}, "notes": ["A learned potential took the relaxation's first steps, and DFT finished it. No distortion of lower symmetry was looked for, except any that an order of spins or orbitals brings, so the crystal may be unstable against one.", "The hull is built from a list of measured and predicted phases of these elements, in the same method. Most of those were relaxed by a learned potential and then loosely by DFT, which in a few left the potential's cell as it was.", "In our tests the cohesive energies of 22 transition metals missed by 0.4 eV per atom on average, and a compound carries its elements' errors in proportion.", "The states at the Fermi level are averaged over about 0.1 eV.", "The formation energy is relative to double hcp La, fcc Pd (ferromagnetic in r²SCAN, unlike the real metal; the moments lower that metal by about 10 meV per Pd atom) and tetragonal In.", "Our list of phases has no other structure of this formula, so none was compared."], "values": {"formation_energy_eV_per_atom": -0.699, "energy_above_hull_meV_per_atom": 35, "cohesive_energy_eV_per_atom": 3.92, "band_gap_eV": 0.0, "states_at_fermi_level_per_eV_per_atom": 0.45, "unenhanced_sommerfeld_coefficient_mJ_per_K2_per_mol_of_atoms": 1.05, "density_g_per_cm3": 8.7, "volume_Å3_per_atom": 22.15, "magnetic_order": "none", "dimensions_of_bonding": 3, "is_polar": false, "nearest_neighbours_Å": {"Pd–In": 2.81, "La–Pd": 3.38}, "neighbours": {"La": "6 Pd at 3.38 Å and 12 In at 3.69 Å", "Pd": "6 In at 2.81 Å, 3 La at 3.38 Å and 3 Pd at 3.38 Å", "In": "4 Pd at 2.81 Å, 4 In at 2.93 Å and 4 La at 3.69 Å [icosahedron]"}, "lowest_mixture_of_other_formulas": [{"formula": "LaPd2In4", "space_group": "Pnma", "share_of_atoms": 0.583, "formation_energy_eV_per_atom": -0.688, "structure_is_by_analogy": true}, {"formula": "La2Pd3In4", "space_group": "Pnma", "share_of_atoms": 0.25, "formation_energy_eV_per_atom": -0.801, "structure_is_from": "OQMD"}, {"formula": "LaPd3In2", "space_group": "Pnma", "share_of_atoms": 0.167, "formation_energy_eV_per_atom": -0.795, "structure_is_by_analogy": true}], "energy_above_that_mixture_meV_per_atom": 35}, "structure": {"cell": {"a": 5.852, "c": 4.48}, "sites": [["La", "1a", 0, 0, 0], ["Pd", "2c", "1/3", "2/3", 0], ["In", "3g", 0.5, 0, 0.5]], "relaxed_in": "r²SCAN", "before_relaxation": {"source": "a calculated one from the Alexandria database", "space_group": "P6/mmm", "cell": {"a": 5.938, "c": 4.45}, "sites": [["La", "1a", 0, 0, 0], ["Pd", "2c", "1/3", "2/3", 0], ["In", "3g", 0.5, 0, 0.5]]}}, "notes_on_the_results": {"notes": ["The relaxed crystal is itself among the listed phases, one built by analogy with a form of LaPd₂Al₃.", "No lower state came from starting with parallel or opposed spins."]}, "run_times": {"relaxation_and_ground_state": ["The learned potential PET-MAD, first guess at the structure, which DFT may not use (6 atoms): 12 s on 4 vCPUs (AMD EPYC).", "r²SCAN single point, 9 runs: from 5 s (6 atoms, 288 k-points, light settings) to 27 s (12 atoms, 144 k-points, spin-polarised, light settings) on 4 vCPUs (AMD EPYC), summing to 2.2 min.", "r²SCAN relaxation (6 atoms, 441 k-points, 5 steps): 14 s on 4 vCPUs (AMD EPYC).", "r²SCAN single point with band energies (6 atoms, 441 k-points, bands at 152 k-points): 12 s on 4 vCPUs (AMD EPYC).", "Together these used 11 vCPU-minutes."]}}